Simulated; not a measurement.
{"layers_of": "F", "formula": "F", "series": "Only the coverage changes.", "face": "IrSi(011)", "about": "Part of a network of reactions for the thermal atomic layer deposition of IrSi on itself. The slab was cut from the crystal at rev-vdW-DF2's lattice (a = 5.556, b = 3.295, c = 6.265 Å), and is 7.4 Å thick, with its lowest 50% of atoms held and Si outermost. In rev-vdW-DF2 it had the lowest surface energy, by only 1 to 3%, of 38 endings of 9 low-index faces that aren't polar, each in its smallest cell, at chemical potentials midway between those of the film's equilibria with its two neighbouring solids. In rev-vdW-DF2's tests of this slab with Cl, CO and an adatom, a finer k-mesh than the energies' moved an energy of adsorption by up to 0.03 eV (1.6%), and more held layers by 0.07 eV (4.1%), where the percentages are of those energies' mean size.", "method": "Plane-wave PAW DFT in our DFT code. rev-vdW-DF2 made the structures and vibrations, from starts that learned potentials proposed, and r²SCAN+rVV10, optB88-vdW and RPBE are single points on those structures. optB88-vdW is close kin to rev-vdW-DF2, so their agreement shows little. RPBE has no dispersion, so it binds large fragments too weakly, to the slab and to each other. A star marks what is adsorbed. Energies are electronic, with no zero-point energy unless they say so. PET-MAD ran with D3 dispersion. The slab is Ir48Si48, with its lowest 48 atoms held, in a cell of 1.57 nm² by 22.5 Å, with a dipole correction. Its k-mesh is 2×2 shifted for structures and 2×2 shifted for energies, which are extrapolated from a Gaussian smearing of 0.2 eV. Each energy had a search for lower electronic states. rev-vdW-DF2's also tested for a magnet, and the other methods have spin only where it found one. Each layer is the lowest that was found with every copy whole and touching the slab, and with no atom of the slab over about 1.8 Å from its site. It has to repeat with the cell, so an order that doesn't fit is missed. Copies may not come within bonding distance, of about 1.25 single bonds, except by metal, Si or B atoms, or as bare P. Nothing here tests a layer against breaking up, or against a compound of the film.", "known_errors": ["Against 9 binding energies of H, O and small molecules on Ru, Rh and Ir, derived from measurements, the mean absolute error was 0.33 eV (29% of the mean size) in rev-vdW-DF2, 0.49 (43%) in r²SCAN+rVV10, 0.33 (29%) in optB88-vdW and 0.29 (25%) in RPBE. In rev-vdW-DF2, all of them were too strong. RPBE's error is mostly that of NH₃ and two alkanes, which it binds too weakly or not at all. In rev-vdW-DF2, 7 differences between them of over 0.2 eV (0.61 on average) were 25% off, and 100% had the right sign. So rev-vdW-DF2 missed our pass mark (0.2 eV and 25%, with differences under 50% off and 85% right in sign). Trends between faces are barely tested. No measured case had a halogen, a precursor or a large ligand, or was on Mo or a compound.", "Against the 7 densest layers seen in vacuum on Ru and Rh, the mean absolute error was 0.10 of a layer (17% of the mean size) in rev-vdW-DF2, 0.14 (23%) in r²SCAN+rVV10, 0.10 (17%) in optB88-vdW and 0.08 (14%) in RPBE. Ours end where one more molecule binds by under 30 kT, partly at assumed temperatures, and Cl's and Br's were 56% and 31% too dense in rev-vdW-DF2, though slow sticking may limit the measured ones. Against 2 measured falls of binding with coverage on Ru, the mean absolute error was 0.18 eV (41% of the mean size) in rev-vdW-DF2, 0.15 (34%) in r²SCAN+rVV10, 0.18 (40%) in optB88-vdW and 0.07 (16%) in RPBE. So rev-vdW-DF2 met our pass mark (20% in the layers, and 0.2 eV and 50% in the falls). No measured case was of a large ligand, or on Mo or a compound.", "For 42 random fragments and faces, a search twice as long from another seed differed by 0.010 eV a copy on average over 216 counts (4% of their mean change with coverage), and 0.24 at worst, where no atom of the slab had moved by over 0.8 Å. Where one had, it was 0.037 eV a copy on average over 69 counts (11% of their mean change with coverage), and 0.23 at worst.", "In 54 random cases with no spin in the narrower cells, VASP's r²SCAN+rVV10 gave the changes in a copy's mean energy with coverage within 0.011 eV of this program's on average (2.4% of their mean size), and 0.05 eV at worst."], "search": "At each count the learned potential PET-MAD began 64 to 112 relaxations, of ordered and random arrangements and of changes to the lowest. Another learned potential also ranked the lowest, with short anneals. DFT relaxed up to 4 of each count, and a lower one may exist.", "reaction": "½ F2(g) → F*", "how_to_read": "A further copy's energy is the mean for those added since the row before. Structures have z from the clean slab's highest atom. Only the last listed copy vibrates, with everything else still, and it needn't be a typical one.", "clean_face_in_rev-vdW-DF2": {"sides_Å": [[13.18, 0.0], [-5.57, 11.94]], "repeats_of_its_smallest_cell": 4, "work_function_eV": 4.95}, "layers": [{"copies": 1, "per_nm²": 0.6, "each_further_copy_eV": {"rev-vdW-DF2": -4.34, "r²SCAN+rVV10": -4.63, "optB88-vdW": -4.37, "RPBE": -4.12, "range": "0.51 eV, 12% of their mean size (0.29 eV without RPBE)", "signs": "agree"}, "in_rev-vdW-DF2": {"copies_by_their_bonds": {"F to 1 Si": 1}, "bonds_to_the_slab_Å": {"F–Si": "1.62"}, "mean_bader_charge_e": -0.86, "work_function_eV": 5.18, "largest_move_of_a_slab_atom_Å": 0.19, "the_last_copy's_wavenumbers_cm-1": "130 155 627", "structure_Å": "F 9.26 0.62 1.80"}}, {"copies": 4, "per_nm²": 2.5, "each_further_copy_eV": {"rev-vdW-DF2": -4.32, "r²SCAN+rVV10": -4.6, "optB88-vdW": -4.36, "RPBE": -4.11, "range": "0.49 eV, 11% of their mean size (0.28 eV without RPBE)", "signs": "agree"}, "mean_of_all_copies_eV": {"rev-vdW-DF2": -4.33, "r²SCAN+rVV10": -4.61, "optB88-vdW": -4.37, "RPBE": -4.11}, "in_rev-vdW-DF2": {"copies_by_their_bonds": {"F to 1 Si": 4}, "bonds_to_the_slab_Å": {"F–Si": "1.61"}, "to_the_nearest_other_copy_Å": "5.56", "mean_bader_charge_e": -0.85, "work_function_eV": 5.88, "largest_move_of_a_slab_atom_Å": 0.19, "the_last_copy's_wavenumbers_cm-1": "129 154 638", "structure_Å": "F 4.54 3.59 1.78; F 8.35 9.57 1.78; F -0.14 6.58 1.78; F 9.23 0.61 1.78"}}, {"copies": 8, "per_nm²": 5.1, "each_further_copy_eV": {"rev-vdW-DF2": -4.2, "r²SCAN+rVV10": -4.45, "optB88-vdW": -4.26, "RPBE": -3.99, "range": "0.46 eV, 11% of their mean size (0.25 eV without RPBE)", "signs": "agree"}, "mean_of_all_copies_eV": {"rev-vdW-DF2": -4.26, "r²SCAN+rVV10": -4.53, "optB88-vdW": -4.31, "RPBE": -4.05}, "in_rev-vdW-DF2": {"copies_by_their_bonds": {"F to 1 Si": 8}, "bonds_to_the_slab_Å": {"F–Si": "1.60"}, "to_the_nearest_other_copy_Å": "3.68", "mean_bader_charge_e": -0.84, "work_function_eV": 6.68, "largest_move_of_a_slab_atom_Å": 0.19, "the_last_copy's_wavenumbers_cm-1": "124 151 654", "structure_Å": "F 0.88 10.09 1.76; F -0.16 6.55 1.76; F 8.33 9.54 1.76; F 9.21 0.58 1.76; F 4.52 3.57 1.76; F 5.57 7.10 1.76; F 10.25 4.12 1.76; F 1.76 1.13 1.76"}}, {"copies": 9, "per_nm²": 5.7, "mean_of_all_copies_eV": {"rev-vdW-DF2": -4.11, "r²SCAN+rVV10": -4.35, "optB88-vdW": -4.17, "RPBE": -3.89}, "in_rev-vdW-DF2": {"copies_by_their_bonds": {"F to 1 Si": 9}, "bonds_to_the_slab_Å": {"F–Si": "1.60 to 1.63"}, "to_the_nearest_other_copy_Å": "2.50 to 3.68", "mean_bader_charge_e": -0.84, "work_function_eV": 6.74, "largest_move_of_a_slab_atom_Å": 0.86, "the_last_copy's_wavenumbers_cm-1": "124 150 657", "structure_Å": "F 8.35 9.51 1.79; F 9.24 0.58 1.77; F 0.45 2.06 1.77; F 4.53 3.63 1.82; F -0.14 6.56 1.76; F -3.04 12.62 1.51; F 5.59 7.07 1.76; F 0.93 10.07 1.77; F 10.24 4.12 1.77"}}, {"copies": 10, "per_nm²": 6.4, "mean_of_all_copies_eV": {"rev-vdW-DF2": -4.0, "r²SCAN+rVV10": -4.24, "optB88-vdW": -4.09, "RPBE": -3.78}, "in_rev-vdW-DF2": {"copies_by_their_bonds": {"F to 1 Si": 10}, "bonds_to_the_slab_Å": {"F–Si": "1.60 to 1.62"}, "to_the_nearest_other_copy_Å": "2.49 to 3.69", "mean_bader_charge_e": -0.84, "work_function_eV": 6.84, "largest_move_of_a_slab_atom_Å": 1.74, "the_last_copy's_wavenumbers_cm-1": "139 182 652", "structure_Å": "F -0.22 6.56 1.75; F 3.96 3.83 1.85; F 0.89 10.20 1.77; F 10.34 4.13 1.83; F 5.55 7.06 1.73; F 1.78 1.20 1.76; F 8.32 9.50 1.79; F 8.73 0.95 1.68; F 5.30 11.60 1.66; F 6.32 2.33 1.80"}}, {"copies": 12, "per_nm²": 7.6, "mean_of_all_copies_eV": {"rev-vdW-DF2": -3.83, "r²SCAN+rVV10": -4.05, "optB88-vdW": -3.92, "RPBE": -3.59}, "in_rev-vdW-DF2": {"copies_by_their_bonds": {"F to 1 Si": 12}, "bonds_to_the_slab_Å": {"F–Si": "1.60 to 1.68"}, "to_the_nearest_other_copy_Å": "2.45 to 3.57", "mean_bader_charge_e": -0.84, "work_function_eV": 6.93, "largest_move_of_a_slab_atom_Å": 1.74, "the_last_copy's_wavenumbers_cm-1": "140 182 651", "structure_Å": "F 4.42 3.56 1.76; F 1.57 2.26 1.17; F 1.31 5.67 1.76; F 5.60 7.23 1.78; F 2.37 0.12 2.04; F -0.82 7.00 1.56; F 8.64 0.85 1.84; F 10.23 4.04 1.75; F 0.97 10.18 1.81; F -3.22 8.60 1.66; F 7.81 9.88 1.66; F 11.02 -0.64 1.80"}}, {"copies": 16, "per_nm²": 10.2, "mean_of_all_copies_eV": {"rev-vdW-DF2": -3.58, "r²SCAN+rVV10": -3.8, "optB88-vdW": -3.67, "RPBE": -3.3}, "in_rev-vdW-DF2": {"copies_by_their_bonds": {"F to 1 Si": 14, "F to 1 Ir and 1 Si": 2}, "bonds_to_the_slab_Å": {"F–Ir": "2.29 to 2.31", "F–Si": "1.59 to 1.69"}, "to_the_nearest_other_copy_Å": "2.46 to 2.52", "mean_bader_charge_e": -0.83, "work_function_eV": 6.97, "largest_move_of_a_slab_atom_Å": 1.48, "the_last_copy_is_bonded": "F to 1 Si", "the_last_copy's_wavenumbers_cm-1": "176 254 524", "structure_Å": "F 10.69 3.09 2.03; F 8.28 0.87 1.44; F 5.92 2.82 1.78; F 6.60 6.92 1.96; F 4.88 11.58 1.77; F -1.02 6.94 1.45; F -3.44 8.80 1.74; F 3.71 4.00 1.44; F 0.42 0.75 1.13; F 4.31 6.67 1.11; F 1.05 5.56 1.79; F 2.60 8.67 2.17; F 7.51 9.95 1.46; F 0.51 9.92 1.61; F 2.71 1.04 1.99; F 9.95 5.27 1.13"}}, {"copies": 20, "per_nm²": 12.7, "mean_of_all_copies_eV": {"rev-vdW-DF2": -3.46, "r²SCAN+rVV10": -3.71, "optB88-vdW": -3.54, "RPBE": -3.15}, "in_rev-vdW-DF2": {"copies_by_their_bonds": {"F to 1 Si": 14, "F to 1 Ir and 1 Si": 6}, "bonds_to_the_slab_Å": {"F–Ir": "2.23 to 2.30", "F–Si": "1.59 to 1.71"}, "to_the_nearest_other_copy_Å": "2.30 to 2.53", "mean_bader_charge_e": -0.82, "work_function_eV": 6.92, "largest_move_of_a_slab_atom_Å": 1.46, "the_last_copy_is_bonded": "F to 1 Si", "the_last_copy's_wavenumbers_cm-1": "194 223 614"}}], "denser_layers": "With 21 copies PET-MAD's relaxations left no such layer: one of the slab's atoms left its site (32 starts). DFT didn't try that count. So the last row is where the search ended, and a real layer may saturate before or after it.", "unevenness": "In rev-vdW-DF2 these counts lie above patches of a thinner and a denser layer: 16 (0.31 eV a cell). Either the copies gather into islands, or the denser layer rebuilds the face, or the cell or the search missed a lower arrangement.", "lower_structures": ["In rev-vdW-DF2, with 20 in the cell, a start in which one of the slab's atoms left its site ended 0.42 eV a cell lower, so that layer is at best metastable."], "whether_the_methods_agree_on_further_copies": {"margin_eV": 0.05, "on_each_member's_sign": {"agree": 3, "disagree": 0}, "on_each_pair's_order": {"agree": 2, "disagree": 0, "too_close_to_tell": 1}}, "doubts": ["Some of these results are doubtful; see the notes after them."], "notes_on_the_results": {"doubts": ["With 9, 10, 12, 16, 20 in the cell, atoms of the slab move by up to 1.7 Å, which the listed structures don't show. So those energies include a lifting of atoms or a rebuilding of the face, which wasn't searched for itself. They can lie several eV a cell above the lowest, so no further copy's energy is listed between such a row and the next."]}, "run_times": ["a search for a fragment's layers with the learned potential PET-MAD (120 atoms): 2,787 s on 16 vCPUs (AMD EPYC).", "anneals by molecular dynamics, and relaxations with a learned potential, and not DFT, 8 runs (97 to 116 atoms): 76 to 129 s each on one shared H100.", "relaxations with a learned potential, and not DFT, 8 runs (97 to 116 atoms): 1 to 2 s each on one shared H100.", "rev-vdW-DF2 relaxation of a slab in our DFT code, 29 runs (96 to 116 atoms): 55 to 416 s each on 16 vCPUs (AMD EPYC).", "rev-vdW-DF2 single point on a slab in our DFT code, with a search for lower electronic states, 10 runs (96 to 116 atoms): 24 to 441 s each on 16 vCPUs (AMD EPYC, Intel Xeon).", "r²SCAN+rVV10 single point on a slab in our DFT code, with a search for lower electronic states, 9 runs (96 to 116 atoms): 126 to 240 s each on 16 vCPUs (AMD EPYC).", "optB88-vdW single point on a slab in our DFT code, with a search for lower electronic states, 9 runs (96 to 116 atoms): 24 to 59 s each on 16 vCPUs (AMD EPYC).", "RPBE single point on a slab in our DFT code, with a search for lower electronic states, 9 runs (96 to 116 atoms): 22 to 49 s each on 16 vCPUs (AMD EPYC).", "rev-vdW-DF2 force constants of an adsorbate by finite differences in our DFT code, 8 runs (97 to 116 atoms): 108 to 173 s each on 16 vCPUs (AMD EPYC, Intel Xeon)."]}